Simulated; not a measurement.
{"formula": "La6CoCu2", "space_group": "P2_1/c", "property": "plasma frequency and Fermi velocity", "method": {"name": "r²SCAN", "program": "The DFT code and BoltzTraP2 26.3.1", "known_error": "In our tests on 28 metals, its plasma frequencies missed the measured ones by 13% in the median and were mostly too high, most of all in the magnets Fe and FeSn, at 1.7 and 2.6 times the measured."}, "notes": ["BoltzTraP2 interpolated the bands from 2170 irreducible k-points. The sums over the Fermi surface are at 300 K, without spin–orbit coupling. The plasma frequency is Drude's, unscreened. All electrons are taken to have one mean free path λ, which isn't calculated. Correlations that make electrons heavier are left out.", "The remaining notes are on the crystal's structure and ground state.", "r²SCAN puts the magnetic metals Cr, Fe and Co too low in energy beside many of their compounds, so one that has been made can seem unstable, most of all where that element is among its competing phases."], "structure": {"cell": {"a": 6.959, "b": 7.312, "c": 12.259, "beta": 120.45}, "sites": [["La", "4e", 0.1152, 0.0419, 0.2565], ["La", "4e", 0.2469, 0.6976, 0.0717], ["La", "4e", 0.3641, 0.1952, 0.0648], ["Co", "2a", 0, 0, 0], ["Cu", "4e", 0.3177, 0.0881, 0.768]], "relaxed_in": "r²SCAN", "starting_structure": "a calculated one from the Alexandria database"}, "values": {"plasma_frequency_eV": 1.96, "rms_fermi_velocity_1e5_m_per_s": 2.16, "resistivity_times_mean_free_path_1e-16_ohm_m2": 30.1, "lowest_plasma_frequency_eV": 1.76, "highest_plasma_frequency_eV": 2.18, "resistivity_times_mean_free_path_along_best_axis_1e-16_ohm_m2": 24.5, "resistivity_times_mean_free_path_along_worst_axis_1e-16_ohm_m2": 36.8}, "ground_state": {"method": "r²SCAN", "program": "dft", "energy_above_hull_meV_per_atom": 61, "magnetic_order": "none"}, "notes_on_the_results": {"notes": ["The plasma frequency is 2.18 eV along b, 1.91 at 11° from c and 1.76 at 11° from the normal to the bc plane, with a root mean square of 1.96. On their own k-mesh, these sums have 0.93 states per eV and atom at the Fermi level.", "The resistivity times λ is 24.5 × 10⁻¹⁶ Ω m² along b, 31.6 along c and 36.8 normal to the bc plane, with a harmonic mean of 30.1."]}, "run_times": {"this_property": ["r²SCAN single point with band energies, 12 runs (18 atoms, 90 k-points): from 40 s (bands at 123 k-points) to 2.9 min (bands at 723 k-points) on 16 vCPUs (Intel Xeon), summing to 23 min.", "BoltzTraP2, band interpolation and Boltzmann transport, 5 runs (18 atoms, 14 bands): from 2 s (48 irreducible k-points) to 23 s (2,170 irreducible k-points) on 4 vCPUs (AMD EPYC), summing to 36 s.", "Together these used 6.2 vCPU-hours."]}}